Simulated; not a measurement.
{"formula": "TlMnFeCl5", "space_group": "P-1", "property": "magnetic ground state among collinear orders", "method": {"name": "r²SCAN+U+rVV10 (U = 1.7 eV on Mn and 2.5 eV on Fe)", "program": "dft", "known_error": "On oxides and halides with a U in our tests, it told rightly whether a magnet has a net moment or is an antiferromagnet in 158 of 184, missed measured ordered moments by 0.3 μB on average, and gave an order to 10 of 11 that really have none. Its competing phases and elements may have used any of our builds. Put on one zero, their energies agreed within 0.13 meV per atom in nine of ten, but about one magnetic run in fifty ended in another state."}, "notes": ["The moments are spins alone, and a site's is that within a sphere whose radius is about 0.4 of its atom's shortest bond.", "A label such as Mn1 counts that element's sites, in the structure's order.", "The values with spin–orbit coupling rest on a further run, with no atom moved and the spins started along c. All the others leave it out.", "In our tests on five chlorides and bromides, the gap in r²SCAN with a U was up to 1.5 eV too narrow.", "With a U, an order of the d orbitals can distort a crystal far more than it really does."], "caution": "Some of these results are doubtful; see the notes after them.", "values": {"magnetic_order": "antiferromagnetic", "kind_of_order_is_decided_in_this_method": false, "net_moment_μB_per_formula_unit": 0.0, "site_moments_μB": {"Mn1": [4.45, -4.45], "Mn2": [4.46, -4.46], "Fe": [3.49, -3.49], "Cl3": [0.05, -0.05]}, "with_spin_orbit": {"sizes_of_spin_moments_μB": {"Mn": 4.46, "Fe": 3.49}}, "without_it_on_the_same_k_points": {"sizes_of_spin_moments_μB": {"Mn": 4.46, "Fe": 3.49}}, "list_of_orders": [{"order": "spins opposed in all of the Fe–Mn2 pairs at 4.14 Å, none of the Fe–Mn1 pairs at 4.32 Å, all of the Fe–Mn2 pairs at 4.37 Å, all of the Mn1–Mn2 pairs at 4.58 Å and all of the Fe–Mn1 pairs at 4.70 Å", "energy_meV_per_magnetic_atom": -28}, {"order": "the ground state's order (spins opposed in all of the Fe–Mn2 pairs at 4.14 Å, all of the Fe–Mn1 pairs at 4.32 Å, none of the Fe–Mn2 pairs at 4.37 Å, all of the Mn1–Mn2 pairs at 4.58 Å and all of the Fe–Mn1 pairs at 4.70 Å)", "energy_meV_per_magnetic_atom": -28}, {"order": "Fe opposed to Mn (spins opposed in all of the Fe–Mn2 pairs at 4.14 Å, all of the Fe–Mn1 pairs at 4.32 Å, all of the Fe–Mn2 pairs at 4.37 Å, none of the Mn1–Mn2 pairs at 4.58 Å and all of the Fe–Mn1 pairs at 4.70 Å)", "energy_meV_per_magnetic_atom": -27}, {"order": "parallel spins", "energy_meV_per_magnetic_atom": 0}]}, "structure": {"cell": {"a": 6.945, "b": 7.259, "c": 9.155, "alpha": 109.98, "beta": 97.48, "gamma": 107.67}, "sites": [["Tl", "2i", 0.3629, 0.6988, 0.184], ["Mn", "1a", 0, 0, 0], ["Mn", "1b", 0, 0, 0.5], ["Fe", "2i", 0.3006, 0.6512, 0.6906], ["Cl", "2i", 0.0283, 0.1553, 0.7954], ["Cl", "2i", 0.0468, 0.6662, 0.8317], ["Cl", "2i", 0.2821, 0.8479, 0.5399], ["Cl", "2i", 0.2908, 0.3256, 0.5271], ["Cl", "2i", 0.3998, 0.2046, 0.0994]], "relaxed_in": "r²SCAN+U+rVV10 (U = 1.7 eV on Mn and 2.5 eV on Fe)", "starting_structure": "a calculated one from the Alexandria database"}, "ground_state": {"method": "r²SCAN+U+rVV10", "program": "dft", "energy_above_hull_meV_per_atom": 42}, "notes_on_the_results": {"notes": ["By their coarse meshes of k-points, the list's energies can be several meV off.", "The crystal's relaxation began in space group C2/c with 16 atoms in the primitive cell, and didn't keep that symmetry.", "The magnetic order is undecided, since the lowest states are too close to rank with confidence. One of them has a net moment of 1.0 μB per formula unit, and the values are for another. Spins are opposed in all of the Fe–Mn2 pairs at 4.14 Å and in all of the Fe–Mn1 pairs at 4.32 Å. The spins form alternating (012) layers, 3.0 Å apart. The pairs that Cl bridges at over 140° are Fe–Cl–Mn at 4.70 Å (147°), all opposed.", "No state is clearly lower than this one, of those found from 27 collinear starts. The list's distances and energies, per Mn or Fe atom, are from rougher runs with fewer k-points, on one structure close to the final one. With the two compared states relaxed and with the full k-points, this state lies 27 meV per Mn or Fe atom below parallel spins. The gap depends on the order: in r²SCAN+U+rVV10 and on the same k-points, another state, with a net moment of 1.0 μB per formula unit, has a gap that is 0.18 eV narrower. With the full k-points, and relaxed, the order that promised the most (at −28 in the rougher runs) lies 0.4 meV per Mn or Fe atom below this state. The list leaves out further states, from −20 up.", "Parallel spins gain 45 meV per Mn or Fe atom by a distortion that changes the crystal's symmetry, to which an opposed order led, and the comparison allows for that.", "The electrons with a U may settle in several states, and this is the lowest that a search found in this cell. The orbitals with a U have less symmetry than the starting structure, and the atoms were free to follow."]}}